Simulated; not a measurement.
{"material": "amorphous Ba₀.₈Nb₀.₂O₁.₁₁N₀.₁₂ on 4H-SiC", "family": "amorphous insulators on GaN and silicon carbide", "design": {"channel": "4H-SiC", "host": "Ba", "guest": "Nb", "share": 0.2, "nitrogen": 0.1}, "what": "one cell of amorphous Ba₀.₈Nb₀.₂O₁.₁₁N₀.₁₂", "formula": "Ba32Nb8N4O46", "method": "Quenched from the melt with the learned potential PET-MAD, which also gave the vibrations, and relaxed with its cell in r²SCAN (our DFT code). The gap with vibrations is from one snapshot, so its difference from the gap at rest is noisy. A gap is at Γ. It passes over one filled level for every 20 anions, and up to as many empty ones that are spread over fewer than ten atoms. The optical permittivity is from r²SCAN in VASP.", "check_against_measurements": {"summary": "Barriers for holes were compared with 18 photoemission values from three groups, mostly of simple oxides on GaN. A change of insulator within one group's values was 0.63 eV off, against 1.03 eV for predicting no change, but among the metal oxides alone it was hardly better than predicting no change. Barriers for electrons failed the same check (1.6 eV off, no better than no change), and oxynitrides, the interface's own dipole and the other properties are unchecked.", "properties": {"barrier for holes": {"bar": "missed, with an error in a change of 0.63 eV, where 0.5 was allowed and predicting no change gives 1.03", "least_change_taken_as_resolved": "0.65 eV"}}, "failed": {"barrier for electrons": "an error in a change of 1.63 eV, against a bar of 0.50 and 1.60 for predicting no change"}}, "known_limit": "Against 12 measured cases on GaN and SiC, ten of this method's conduction edges were within about 0.8 eV, as often high as low. MgO's was about 3 eV too low, and that of an oxide of Al and Ti 1.5 eV too high. So a change in the barrier for electrons between insulators was no better than predicting none.", "caveats": ["By our own rule, a cell is partly crystallised if its cations' strongest Bragg peak is over half a perfect crystal's. Glassy ones have 0.15 to 0.4 of it, and some lie between.", "The hybrid's gaps of these glasses can miss those of real films by about 2 eV either way. Silica's is 9.9 eV against a measured 8.9 (Afanas'ev and Stesmans, 2000), and MgO's barriers on GaN are 2.3 eV for holes and 0.1 for electrons, against a measured 1.2 and 2.8 (Supardan and colleagues, 2019)."], "quench_ps": 13.8, "partly_crystallised": false, "gap_ev": {"r2scan": 2.87, "hse06": 3.744, "dielectric_dependent_pbe0": 4.756, "dielectric_dependent_pbe0_with_vibrations": 4.508}, "cations": {"Ba": {"anions_around": 5.188, "median_bond_angstrom": 2.692}, "Nb": {"anions_around": 4.125, "median_bond_angstrom": 1.876}}, "largest_force_left_ev_angstrom": 0.049, "structure_from_learned_potential": {"lattice_angstrom": [[12.635, 0.0, 0.0], [0.0, 12.635, 0.0], [0.0, 0.0, 12.635]], "sites_fractional": [["O", 0.1348, 0.6522, 0.4654], ["O", 0.7443, 0.6935, 0.6601], ["Nb", 0.0558, 0.3093, 0.6037], ["Ba", 0.9663, 0.5363, 0.4643], ["N", 0.4335, 0.4749, 0.4683], ["Ba", 0.4659, 0.5301, 0.8523], ["Ba", 0.2744, 0.3126, 0.3989], ["Ba", 0.3223, 0.0896, 0.58], ["O", 0.542, 0.8564, 0.7381], ["Nb", 0.7632, 0.0046, 0.9459], ["O", 0.8534, 0.8126, 0.3453], ["Nb", 0.4956, 0.8806, 0.3896], ["O", 0.9737, 0.4339, 0.6385], ["Ba", 0.5388, 0.1502, 0.373], ["Ba", 0.287, 0.2862, 0.818], ["Ba", 0.4537, 0.1475, 0.1136], ["O", 0.6298, 0.4139, 0.5991], ["O", 0.2738, 0.4219, 0.2254], ["O", 0.9673, 0.1917, 0.5728], ["Ba", 0.0065, 0.9188, 0.0589], ["Ba", 0.8252, 0.5494, 0.0439], ["O", 0.4565, 0.246, 0.5317], ["O", 0.6204, 0.8041, 0.4217], ["O", 0.426, 0.6608, 0.6754], ["O", 0.166, 0.6009, 0.7877], ["Nb", 0.3718, 0.4509, 0.1193], ["O", 0.4125, 0.7381, 0.8931], ["O", 0.6573, 0.1579, 0.1843], ["O", 0.3011, 0.869, 0.7113], ["Ba", 0.6089, 0.4819, 0.2718], ["O", 0.062, 0.3605, 0.4505], ["O", 0.3632, 0.8074, 0.3769], ["O", 0.0772, 0.9582, 0.2387], ["O", 0.8997, 0.203, 0.2314], ["Ba", 0.1613, 0.8459, 0.5549], ["Ba", 0.0085, 0.7494, 0.7839], ["O", 0.4039, 0.417, 0.6991], ["O", 0.4903, 0.366, 0.1319], ["N", 0.5199, 0.949, 0.2622], ["Ba", 0.707, 0.7448, 0.8401], ["Nb", 0.416, 0.7864, 0.7516], ["O", 0.6559, 0.5115, 0.8837], ["O", 0.8458, 0.9146, 0.8637], ["Ba", 0.4988, 0.0607, 0.8362], ["Ba", 0.5944, 0.6414, 0.5387], ["Ba", 0.2311, 0.9771, 0.8995], ["N", 0.7517, 0.3692, 0.1354], ["O", 0.9852, 0.8977, 0.6304], ["Ba", 0.058, 0.7632, 0.2943], ["Ba", 0.9498, 0.2202, 0.0288], ["Ba", 0.3023, 0.6221, 0.3299], ["O", 0.7471, 0.5884, 0.4045], ["Ba", 0.9984, 0.0842, 0.3838], ["Ba", 0.9794, 0.0715, 0.751], ["Ba", 0.4963, 0.8329, 0.0794], ["O", 0.6359, 0.9325, 0.9592], ["O", 0.9935, 0.4164, 0.0299], ["Ba", 0.8011, 0.8712, 0.5433], ["O", 0.1786, 0.0172, 0.4607], ["Ba", 0.2243, 0.664, 0.9835], ["Ba", 0.0398, 0.461, 0.8436], ["Nb", 0.7597, 0.2587, 0.2288], ["Ba", 0.7372, 0.9709, 0.2617], ["Ba", 0.0679, 0.4654, 0.1985], ["Ba", 0.6386, 0.3189, 0.9645], ["Ba", 0.2683, 0.9878, 0.2847], ["O", 0.051, 0.0734, 0.9411], ["O", 0.4243, 0.584, 0.1502], ["O", 0.1672, 0.6415, 0.1809], ["Ba", 0.7801, 0.5037, 0.7223], ["O", 0.4706, 0.2341, 0.9198], ["Ba", 0.2489, 0.5471, 0.6201], ["O", 0.886, 0.6096, 0.8593], ["N", 0.916, 0.6125, 0.2489], ["O", 0.207, 0.309, 0.6024], ["O", 0.3177, 0.105, 0.7727], ["Ba", 0.7691, 0.233, 0.5296], ["O", 0.1146, 0.8134, 0.9341], ["O", 0.0614, 0.2716, 0.7549], ["O", 0.3138, 0.4516, 0.9836], ["O", 0.3938, 0.9832, 0.015], ["Nb", 0.7956, 0.6795, 0.2958], ["O", 0.3553, 0.1668, 0.2956], ["O", 0.8265, 0.0153, 0.0758], ["Nb", 0.4839, 0.3867, 0.5748], ["O", 0.4779, 0.9918, 0.4862], ["O", 0.6991, 0.6697, 0.1818], ["O", 0.7, 0.3103, 0.3583], ["O", 0.7776, 0.0616, 0.4403], ["O", 0.7554, 0.1397, 0.8855]]}, "structure_after_r2scan": {"lattice_angstrom": [[12.663, 0.103, -0.098], [0.103, 12.911, -0.411], [-0.098, -0.411, 12.215]], "sites_fractional": [["O", 0.1521, 0.6621, 0.4881], ["O", 0.7686, 0.6815, 0.6719], ["Nb", 0.0526, 0.3368, 0.6033], ["Ba", 0.9672, 0.578, 0.4915], ["N", 0.4374, 0.4232, 0.4492], ["Ba", 0.4919, 0.5149, 0.8456], ["Ba", 0.2484, 0.3345, 0.3809], ["Ba", 0.2763, 0.1058, 0.533], ["O", 0.5712, 0.8273, 0.7182], ["Nb", 0.7469, 0.032, 0.8522], ["O", 0.8544, 0.8081, 0.378], ["Nb", 0.5023, 0.8937, 0.4026], ["O", 0.9869, 0.4699, 0.6567], ["Ba", 0.5033, 0.167, 0.3522], ["Ba", 0.2789, 0.2655, 0.8037], ["Ba", 0.4857, 0.0487, 0.0589], ["O", 0.6063, 0.4618, 0.6288], ["O", 0.2661, 0.432, 0.2028], ["O", 0.9625, 0.2248, 0.5707], ["Ba", 0.9761, 0.974, 0.0453], ["Ba", 0.8034, 0.5323, 0.0566], ["O", 0.5272, 0.2343, 0.5648], ["O", 0.6334, 0.8371, 0.4422], ["O", 0.4211, 0.6602, 0.6822], ["O", 0.1731, 0.6388, 0.8096], ["Nb", 0.3854, 0.4331, 0.1172], ["O", 0.498, 0.7205, 0.9086], ["O", 0.6526, 0.134, 0.1691], ["O", 0.352, 0.8787, 0.7714], ["Ba", 0.6072, 0.4463, 0.3046], ["O", 0.0593, 0.4016, 0.4582], ["O", 0.4087, 0.7869, 0.3492], ["O", 0.0557, 0.9543, 0.2258], ["O", 0.892, 0.1599, 0.2144], ["Ba", 0.1865, 0.855, 0.6021], ["Ba", 0.0004, 0.7596, 0.7966], ["O", 0.3907, 0.4029, 0.695], ["O", 0.4798, 0.3301, 0.154], ["N", 0.5284, 0.961, 0.2776], ["Ba", 0.723, 0.7521, 0.8644], ["Nb", 0.4524, 0.7747, 0.7757], ["O", 0.6666, 0.4504, 0.9043], ["O", 0.8407, 0.9201, 0.8606], ["Ba", 0.4961, 0.0396, 0.7212], ["Ba", 0.6061, 0.6624, 0.5551], ["Ba", 0.2408, 0.0043, 0.9121], ["N", 0.7512, 0.3375, 0.1446], ["O", 0.0013, 0.8943, 0.6512], ["Ba", 0.0539, 0.7909, 0.3211], ["Ba", 0.952, 0.2518, 0.0324], ["Ba", 0.3049, 0.6233, 0.3418], ["O", 0.7121, 0.6013, 0.3866], ["Ba", 0.9986, 0.0814, 0.3844], ["Ba", 0.0217, 0.0941, 0.7425], ["Ba", 0.4987, 0.7648, 0.1394], ["O", 0.6233, 0.9901, 0.911], ["O", 0.9851, 0.4408, 0.0421], ["Ba", 0.8091, 0.8875, 0.5769], ["O", 0.1669, 0.9637, 0.4462], ["Ba", 0.2315, 0.734, 0.0051], ["Ba", 0.0528, 0.4941, 0.8659], ["Nb", 0.7562, 0.2257, 0.2289], ["Ba", 0.7389, 0.956, 0.2759], ["Ba", 0.0701, 0.5056, 0.2083], ["Ba", 0.6187, 0.2802, 0.9829], ["Ba", 0.2589, 0.9682, 0.2553], ["O", 0.0698, 0.1099, 0.9494], ["O", 0.452, 0.5572, 0.1604], ["O", 0.178, 0.6725, 0.1968], ["Ba", 0.7888, 0.4957, 0.7379], ["O", 0.4244, 0.1425, 0.8891], ["Ba", 0.2448, 0.5533, 0.6415], ["O", 0.8728, 0.6161, 0.8872], ["N", 0.9037, 0.619, 0.2575], ["O", 0.1978, 0.2994, 0.584], ["O", 0.2142, 0.0774, 0.7215], ["Ba", 0.7503, 0.1989, 0.5535], ["O", 0.1026, 0.8591, 0.9429], ["O", 0.0738, 0.312, 0.7604], ["O", 0.3568, 0.4224, 0.9675], ["O", 0.3582, 0.8957, 0.0701], ["Nb", 0.787, 0.6937, 0.3013], ["O", 0.3048, 0.1541, 0.3278], ["O", 0.795, 0.1537, 0.9214], ["Nb", 0.4905, 0.3782, 0.5811], ["O", 0.4493, 0.9965, 0.5065], ["O", 0.7109, 0.7348, 0.1736], ["O", 0.6975, 0.2751, 0.3671], ["O", 0.8081, 0.0461, 0.4458], ["O", 0.7163, 0.056, 0.7067]]}, "run_times": ["r²SCAN and HSE06 on the channel's crystal in our DFT code (8 atoms): 8 s on 16 vCPUs (Intel Xeon).", "melt, quench and vibrations of the glass with PET-MAD, 6 runs (90 atoms): 1,623 to 1,801 s each on 4 vCPUs (AMD EPYC).", "r²SCAN relaxation of the glass in our DFT code, 6 runs (90 atoms): 170 to 760 s each on 16 vCPUs (AMD EPYC, Intel Xeon).", "levels of the glass in our DFT code, once with HSE06 and twice with dielectric-dependent PBE0, 6 runs (90 atoms): 284 to 591 s each on 16 vCPUs (AMD EPYC, Intel Xeon).", "melt and quench of the insulator on the channel with PET-MAD, 10 runs (269 atoms): 977 to 3,625 s each on 16 vCPUs (AMD EPYC).", "r²SCAN relaxation of the stack in our DFT code, 10 runs (365 atoms): 337 to 816 s each on 16 vCPUs (AMD EPYC, Intel Xeon)."]}